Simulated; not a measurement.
{"step": "SiHI2* → SiI2* + H*", "face": "CoSi₂(110)", "about": "Part of a network of reactions for the thermal atomic layer deposition of CoSi2 on itself. The slab was cut from the crystal at rev-vdW-DF2's lattice (a = 5.349 Å), and is 7.6 Å thick, with its lowest 60% of atoms held and Co and Si outermost. In rev-vdW-DF2 its surface energy is 16% above that of the lowest face that was tried, (111), at chemical potentials midway between those of the film's equilibria with its two neighbouring solids. In rev-vdW-DF2's tests of this slab with Cl, CO and an adatom, a finer k-mesh than the energies' moved an energy of adsorption by up to 0.03 eV (1.8%), a wider cell (where the site was the same) by 0.02 eV (1.3%), and more held layers by 0.03 eV (1.8%), where the percentages are of those energies' mean size.", "method": "Plane-wave PAW DFT in our DFT code. rev-vdW-DF2 made the structures and vibrations, from starts that learned potentials proposed, and r²SCAN+rVV10, optB88-vdW and RPBE are single points on those structures. optB88-vdW is close kin to rev-vdW-DF2, so their agreement shows little, and RPBE has no dispersion, so it binds large fragments too weakly. A star marks what is adsorbed. Each fragment is alone in its cell on a clean face, where a film that grows is crowded and rough. Energies are electronic, with no zero-point energy unless they say so. The slab is Co30Si60, with its lowest 54 atoms held, in a cell of 1.21 nm² by 25 Å, with a dipole correction. Its k-mesh is 2×2 shifted for structures and 3×3 shifted for energies, which are extrapolated from a Gaussian smearing of 0.2 eV. Each energy had a search for lower electronic states. rev-vdW-DF2's also tested for a magnet, and the other methods have spin only where it found one. Wavenumbers are with the slab held still, so by the reduced mass the stretch of a bond to one of its atoms is too low, by up to about half where that atom is much the lighter. Reactants and products are each at their lowest found, and apart, from runs that aren't among those timed here. Atoms count as bonded within 1.22 times the sum of their covalent radii plus 0.1 Å, and hollows of different stacking aren't told apart.", "search": "The learned potential PET-MAD began 18 scans and 40 guesses with the bonds half made, and refined the lowest, which it also tried at 24 other places. Another learned potential climbed from 32 copies of the lowest tops. DFT tried 1 of the lowest paths, and a lower one may exist. Moves between sites and conformers are taken to be faster than the step. One calculator jumped between all these structures, which is the likely cause of any warning on its trajectory's energy.", "known_errors": ["Against 15 barriers of small molecules on Ru, Rh, Ir and NiAl, derived from measurements (three are those of functionals that match molecular beams, one of them RPBE), the mean absolute error was 0.41 eV (46% of the mean size) in rev-vdW-DF2, 0.50 (55%) in r²SCAN+rVV10, 0.35 (39%) in optB88-vdW and 0.16 (18%) in RPBE. On average rev-vdW-DF2 put the 7 from the gas 0.56 eV (77%) too low, the 5 splittings on the surface 0.29 eV (31%) too low and the 3 recombinations 0.28 eV (22%) too high. In rev-vdW-DF2, 29 differences between them of over 0.2 eV (0.87 on average) were 58% off, and 86% had the right sign. So rev-vdW-DF2 missed our pass mark (0.2 eV and 25%, with differences under 50% off and 85% right in sign). RPBE met it. Trends between faces are barely tested. No measured case had a halogen, a precursor or a large ligand, or was on Mo or a silicide.", "A random 162 steps were searched again on PET-MAD alone, about three times as hard and from another seed. In rev-vdW-DF2 its top was over 0.1 eV lower (about 14% of a typical barrier) in 24, and that much higher in 11. Only 10 of the lower ones were converged saddles that lead to the products, and those were at most 0.5 eV lower.", "As a test of the program alone, VASP made r²SCAN+rVV10 single points on the same structures for 1099 steps of smaller fragments without spin. Its barriers differed from our DFT code's by a mean 0.004 eV (0.6% of their mean size), and by at most 0.03."], "outcome": "The top is a saddle that was converged on DFT's forces, with a negative curvature along its mode. DFT relaxations from its two sides gave the structures before and after it. Those could stop at 0.05 eV/Å, so either may be a shelf and no true minimum.", "top_above_the_reactants_eV": {"rev-vdW-DF2": 0.25, "r²SCAN+rVV10": 0.28, "optB88-vdW": 0.27, "RPBE": 0.07, "range": "0.21 eV, 97% of their mean size (0.03 eV without RPBE)"}, "reaction_energy_eV": {"rev-vdW-DF2": -0.06, "r²SCAN+rVV10": -0.04, "optB88-vdW": 0.01, "RPBE": -0.06, "range": "0.07 eV, of values near zero (0.07 eV without RPBE)", "signs": "too near zero to tell"}, "rates": {"about": "By transition-state theory, at kT/h over the highest in free energy of the top and the two sides, with no tunnelling, diffusion or count of equivalent paths. Where two fragments meet, a constant is per site, and is to be multiplied by both coverages. The adsorbate's atoms vibrate harmonically on a rigid slab, with imaginary modes and those under 50 cm⁻¹ raised to that, which understates the entropy of what is loosely bound.", "°C": [200, 300, 400], "forward": {"rev-vdW-DF2_zero_point_change_to_the_top_eV": -0.06, "rev-vdW-DF2_prefactor_over_the_top_at_300_°C_per_s": "8.6e+12", "log10_rate_constant_per_s": {"rev-vdW-DF2": [10.9, 11.3, 11.6], "r²SCAN+rVV10": [10.6, 11.1, 11.4], "optB88-vdW": [10.7, 11.1, 11.4], "RPBE": [12.7, 12.8, 12.9], "range": [2.1, 1.7, 1.5], "range_without_RPBE": [0.3, 0.2, 0.2]}}, "backward": {"rev-vdW-DF2_zero_point_change_to_the_top_eV": -0.03, "rev-vdW-DF2_prefactor_over_the_top_at_300_°C_per_s": "6.5e+12", "log10_rate_constant_per_s": {"rev-vdW-DF2": [9.8, 10.4, 10.8], "r²SCAN+rVV10": [9.8, 10.4, 10.8], "optB88-vdW": [10.4, 10.9, 11.2], "RPBE": [11.7, 12.0, 12.1], "range": [1.9, 1.6, 1.3], "range_without_RPBE": [0.6, 0.5, 0.4]}}}, "in_rev-vdW-DF2": {"apart": {"SiHI2*": "I to 1 Co; Si to 1 Co and 1 Si", "H*": "H to 1 Co and 1 Si", "SiI2*": "I to 1 Co (×2); Si to 1 Co and 2 Si"}, "along_the_path": {"before": {"eV_against_the_top_on_the_structures_mesh": -0.08, "parting_Si2–H3_Å": 1.68, "bonded": "Si to 1 Co and 1 Si; H to 1 Co; I to 1 Co"}, "top": {"eV_against_the_top_on_the_structures_mesh": 0.0, "parting_Si2–H3_Å": 2.14, "bonded": "Si to 1 Co and 1 Si; H to 1 Co; I to 1 Co"}, "after": {"eV_against_the_top_on_the_structures_mesh": -0.12, "parting_Si2–H3_Å": 2.8, "bonded": "Si to 1 Co and 1 Si; H to 1 Co and 1 Si; I to 1 Co"}}, "at_the_top": {"bonds_to_the_slab_Å": {"Si2–Co(s)": [2.2], "Si2–Si(s)": [2.33], "H3–Co(s)": [1.53], "I4–Co(s)": [2.7]}, "own_bonds_Å": {"I1–Si2": 2.46, "Si2–I4": 2.65}, "bader_charge_e": -0.05, "bader_charges_e": {"I1": -0.42, "Si2": 0.83, "H3": -0.17, "I4": -0.28}, "work_function_eV": {"clean": 5.09, "with_it": 4.86}, "d_band_centre_of_the_bonded_atoms_when_clean_eV": -1.17, "largest_move_of_a_slab_atom_Å": 0.18, "wavenumbers_cm-1": "513i 22 30 43 64 82 110 213 260 366 444 1799", "structure_Å": "I1 0.00 0.00 3.80; Si2 1.46 -0.59 1.92; H3 2.65 1.13 1.48; I4 3.15 -2.46 2.73; Co(s) 2.11 0.57 0.16; Si(s) 1.35 -1.80 -0.07; Co(s) 3.33 -3.01 0.09"}}, "run_times": ["a search for a fragment's poses with the learned potential PET-MAD (94 atoms): 630 s on 16 vCPUs (AMD EPYC).", "a search for a step's saddles with the learned potential PET-MAD (94 atoms): 1,325 s on 16 vCPUs (AMD EPYC).", "rev-vdW-DF2 search for a saddle and its ends in our DFT code, with the learned potential PET-MAD choosing the steps (94 atoms): 325 s on 16 vCPUs (AMD EPYC).", "rev-vdW-DF2 relaxation of a slab in our DFT code (90 atoms): 25 s on 16 vCPUs (AMD EPYC).", "rev-vdW-DF2 single point on a slab in our DFT code, with a search for lower electronic states, 3 runs (90 to 94 atoms): 59 to 470 s each on 16 vCPUs (AMD EPYC, Intel Xeon).", "r²SCAN+rVV10 single point on a slab in our DFT code, with a search for lower electronic states, 2 runs (90 to 94 atoms): 132 to 202 s each on 16 vCPUs (AMD EPYC, Intel Xeon).", "optB88-vdW single point on a slab in our DFT code, with a search for lower electronic states, 2 runs (90 to 94 atoms): 59 to 154 s each on 16 vCPUs (AMD EPYC, Intel Xeon).", "RPBE single point on a slab in our DFT code, with a search for lower electronic states, 2 runs (90 to 94 atoms): 38 to 43 s each on 16 vCPUs (AMD EPYC).", "searches for saddles and their ends with a learned potential, and not DFT (94 atoms): 25 s on one shared H100.", "rev-vdW-DF2 force constants of an adsorbate by finite differences in our DFT code (94 atoms): 305 s on 16 vCPUs (AMD EPYC)."]}